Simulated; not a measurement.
{"formula": "SrTeSe2", "space_group": "Pmn2_1", "property": "relaxed structure and formation energy", "method": {"name": "r²SCAN+rVV10", "program": "dft"}, "notes": ["A learned potential took the relaxation's first steps, and DFT finished it. No distortion of lower symmetry was looked for, except any that an order of spins or orbitals brings, so the crystal may be unstable against one.", "The values with spin–orbit coupling rest on a further run, with no atom moved. All the others leave it out.", "The hull is built from a list of measured and predicted phases of these elements, in the same method. Most of those were relaxed by a learned potential and then loosely by DFT, which in a few left the potential's cell as it was.", "The formation energy is relative to fcc Sr (ferromagnetic in r²SCAN+rVV10, unlike the real metal; the moments lower that metal by about 8 meV per Sr atom), trigonal Te and trigonal Se.", "Our list of phases has no other structure of this formula, so none was compared.", "Without spin–orbit coupling, a narrow gap in r²SCAN+rVV10 of a compound of Sb, Te, Hg or Tl can be too wide as well as too narrow."], "values": {"formation_energy_eV_per_atom": -1.146, "energy_above_hull_meV_per_atom": 71, "cohesive_energy_eV_per_atom": 3.61, "band_gap_eV": 0.94, "gap_is_direct": false, "least_direct_gap_eV": 1.26, "density_g_per_cm3": 4.93, "volume_Å3_per_atom": 31.44, "magnetic_order": "none", "formation_energy_with_spin_orbit_eV_per_atom": -1.144, "band_gap_with_spin_orbit_eV": 0.85, "least_direct_gap_with_spin_orbit_eV": 1.17, "dimensions_of_bonding": 3, "is_polar": true, "nearest_neighbours_Å": {"Te–Se": 2.65, "Sr–Se": 3.11}, "neighbours": {"Sr": "6 Se (2 at 3.11, 2 at 3.13 and 2 at 3.23 Å) and 1 Te at 3.31 Å [3 more Te at 4.08 to 4.13 Å]", "Te": "4 Se (2 at 2.65 and 2 at 3.10 Å, the nearest two 90° apart) and 1 Sr at 3.31 Å", "Se": "2 Te at 2.65 and 3.10 Å and 3 Sr (1 at 3.11, 1 at 3.13 and 1 at 3.23 Å)"}, "lowest_mixture_of_other_formulas": [{"formula": "SrTeSe3", "space_group": "P2_12_12_1", "share_of_atoms": 0.625, "formation_energy_eV_per_atom": -0.992, "structure_is_by_analogy": true}, {"formula": "SrSe", "space_group": "Fm-3m", "share_of_atoms": 0.25, "formation_energy_eV_per_atom": -2.388, "structure_is_from": "the Materials Project"}, {"formula": "Te", "share_of_atoms": 0.125}], "energy_above_that_mixture_meV_per_atom": 71}, "structure": {"cell": {"a": 7.893, "b": 4.602, "c": 6.924}, "sites": [["Sr", "2a", 0, 0.2269, 0], ["Te", "2a", 0, 0.5835, 0.4159], ["Se", "4b", 0.2365, 0.7428, 0.1664]], "relaxed_in": "r²SCAN+rVV10", "before_relaxation": {"source": "a calculated one from the Alexandria database", "space_group": "Pmn2_1", "cell": {"a": 7.841, "b": 4.737, "c": 7.026}, "sites": [["Sr", "2a", 0, 0.2169, 0], ["Te", "2a", 0, 0.5628, 0.4156], ["Se", "4b", 0.2394, 0.7326, 0.1621]]}}, "notes_on_the_results": {"notes": ["Through its 6 Se, Sr shares edges with 2 Sr and 5 Te, and corners with 8 Sr (Sr–Se–Sr 130 to 133°) and 2 Te. Through its 4 Se, Te shares edges with 5 Sr, and corners with 2 Sr and 4 Te (Te–Se–Te 135°).", "No moments survive from a start with parallel spins.", "The band gap is indirect, from a point near k = (0, 0.26, 0.29) to Γ. The least direct gap lies at a point near k = (0.06, 0, 0). Here k is in the reciprocal axes of the conventional cell."], "on_the_method": {"known_error": "On compounds with a large volume per atom in our tests, it missed measured formation enthalpies by 0.06 eV per atom and volumes by 1.7% on average. Its competing phases and elements may have used any of our builds. Put on one zero, their energies agreed within 0.13 meV per atom in nine of ten, but about one magnetic run in fifty ended in another state."}}, "run_times": {"relaxation_and_ground_state": ["The learned potential PET-MAD, first guess at the structure, which DFT may not use (8 atoms): 18 s on 4 vCPUs (AMD EPYC).", "r²SCAN+rVV10 single point, 3 runs (8 atoms): from 10 s (48 k-points) to 21 s (144 k-points) on 4 vCPUs (AMD EPYC), summing to 48 s.", "r²SCAN+rVV10 relaxation (8 atoms, 54 k-points, 7 steps): 30 s on 4 vCPUs (AMD EPYC).", "r²SCAN+rVV10 relaxation (8 atoms, 90 k-points, 2 steps): 9 s on 16 vCPUs (AMD EPYC).", "r²SCAN+rVV10 single point with band energies (8 atoms, 90 k-points, bands at 109 k-points): 13 s on 16 vCPUs (AMD EPYC).", "r²SCAN+rVV10 single point with band energies, 3 runs (8 atoms, 90 k-points): from 17 s (bands at 24 k-points) to 18 s (bands at 7 k-points) on 4 vCPUs (AMD EPYC), summing to 53 s.", "r²SCAN+rVV10+SOC single point with band energies (8 atoms, 48 k-points, bands at 16 k-points): 12 s on 16 vCPUs (AMD EPYC).", "Together these used 19 vCPU-minutes."]}}